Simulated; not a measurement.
{"formula": "C3H10Cl2N2Pd", "space_group": "Pbcm", "property": "band gap", "method": {"name": "HSE06, without phonons or spin–orbit coupling, but for the values that name the coupling", "program": "dft", "known_error": ""}, "notes": ["If this gap lies between the filled and the empty d levels of Pd, excitations within that shell can absorb light far below it."], "structure": {"cell": {"a": 8.212, "b": 6.907, "c": 12.716}, "sites": [["N", "8e", 0.1749, 0.0882, 0.1321], ["H", "4d", 0.3839, 0.292, 0.25], ["H", "4d", 0.4552, 0.6225, 0.25], ["H", "8e", 0.1333, 0.0073, 0.0705], ["H", "8e", 0.1645, 0.2311, 0.1111], ["H", "8e", 0.3605, 0.6131, 0.6533], ["H", "8e", 0.4177, 0.0965, 0.0825], ["Pd", "4d", 0.007, 0.0653, 0.25], ["C", "4d", 0.4124, 0.137, 0.25], ["C", "8e", 0.3481, 0.044, 0.1504], ["Cl", "8e", 0.1876, 0.5604, 0.1154]], "relaxed_in": "r²SCAN+rVV10", "starting_structure": "a measured one from the Crystallography Open Database"}, "values": {"band_gap_eV": 3.28, "gap_type": "direct", "valence_top_at": "Γ", "conduction_bottom_at": "Γ", "least_direct_gap_eV": 3.28, "band_gap_with_spin_orbit_eV": 3.26}, "ground_state": {"method": "r²SCAN+rVV10", "program": "dft", "energy_above_hull_meV_per_atom": 131, "band_gap_eV": 1.82, "magnetic_order": "none"}, "notes_on_the_results": {"notes": ["The gap with spin–orbit coupling is HSE06's, less the 0.02 eV that the coupling takes from the gap in r²SCAN on this structure.", "The remaining notes are on the crystal's structure and ground state.", "Its volume ends 7% smaller than in the measured structure from which it began. The calculation leaves out thermal and zero-point expansion."]}, "run_times": {"this_property": ["HSE06 single point with band energies (72 atoms, 18 k-points, bands at 6 k-points): 58 s on 32 vCPUs (Intel Xeon).", "r²SCAN single point, 2 runs (72 atoms): 10 s (18 k-points) and 20 s (72 k-points) on 16 vCPUs (Intel Xeon).", "r²SCAN single point with band energies, 2 runs (72 atoms, 18 k-points): 29 s (bands at 60 k-points) and 30 s (bands at 5 k-points) on 16 vCPUs (Intel Xeon).", "r²SCAN+SOC single point with band energies (72 atoms, 18 k-points, with a search for the band edges over many further k-points): 38 s on 16 vCPUs (Intel Xeon).", "Together these used 65 vCPU-minutes.", "Of these, the runs added for a study of the band edges with spin–orbit coupling (methods run: r²SCAN, r²SCAN+SOC) used 34 vCPU-minutes.", "A calculation may also rest on runs that weren't added for it."]}}